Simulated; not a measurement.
{"material": "amorphous SiO₂/largely crystalline HfO₂ with an oxide layer of 75% Ga and 25% Be", "family": "dipole layers between amorphous silica and largely crystalline hafnia", "design": {"dopant": "Be", "codopant": "Ga", "share": 75}, "added_cations_1e14_per_cm2": {"Be": 1.81, "Ga": 5.44}, "method": "Learned potentials made this structure. NEP89 quenched the two films, and PET-MAD relaxed them, and then, with every mass set to 25 u, melted the middle of the stack at 5000 K, held it at 3200 K for 4.5 ps, cooled it to 1400 K in 9 ps and then to 100 K, and relaxed it. r²SCAN at 500 eV (PAW, Γ point, dipole correction) then relaxed it for up to 12 steps, towards 0.12 eV/Å. Atoms tagged 0 stayed where the potentials put them, and those tagged 2 moved as one body. The undoped stacks' and crystalline oxides' values were calculated beforehand in the DFT code, with the same PAW files. A threshold shift is the vacuum step of a blank, which is the same stack with a layer of HfO₂, less this stack's.", "check_against_measurements": "This method missed its check: for six elements, differences between mean shifts were 0.32 V off, where 0.25 was allowed and predicting no change gives 0.44. That supports a large change's direction, and not its size. The other quantities are unchecked. No measured shift was compared for Be. No measured shift was compared for Ga.", "limits": "There is no silicon channel, gate metal or fixed charge, and the layer was put at the interface by hand. The potentials have no explicit long-range electrostatics. PET-MAD's energies favour large dipoles more than r²SCAN's do, so it probably exaggerates differences between layers. The slab's free faces can set its gap. The melt's height is fixed by an assumed volume for each oxide, which the added thickness mostly repeats.", "note": "This is one small glass. Its step scatters from glass to glass by 0.6 to 1.2 V, depending on the layer, so only the mean of many is a prediction. A state's shares are as the DFT code divides it among the atoms, and another division would give other shares.", "zero_of_the_shifts": "The blank only adds HfO₂ to HfO₂, which should shift nothing, yet its vacuum step lies 0.26 ± 0.05 V from that of the stack with no layer, for an unknown cause. So the zero of these shifts is unsure by about that much, and those from the blank were mostly more negative than the measured ones.", "threshold_shift_of_all_cells_V": {"mean": 0.163, "standard_error": 0.08, "cells": 128, "mean_from_the_stack_with_no_layer": 0.428}, "r2SCAN": {"vacuum_step_hafnia_less_silica_eV": -2.013, "slab_gap_eV": 3.98, "highest_filled_state_shares": {"Si": 0.01, "O": 0.94, "Hf": 0.01, "Ga": 0.05, "Be": 0.0}, "lowest_empty_state_shares": {"Si": 0.0, "O": 0.4, "Hf": 0.6, "Ga": 0.0, "Be": 0.0}, "threshold_shift_V": 0.081, "largest_force_left_eV_per_angstrom": 0.111, "dopants": {"Be": {"effective_coordination_number": 2.52, "oxygen_bond_angstrom": 1.531, "share_of_its_oxygens_on_Si": 0.6, "share_of_its_oxygens_on_Hf": 0.4}, "Ga": {"effective_coordination_number": 3.86, "oxygen_bond_angstrom": 1.841, "share_of_its_oxygens_on_Si": 0.5, "share_of_its_oxygens_on_Hf": 0.5}}, "Si_O_Si_bridges": 41, "oxygens_on_one_Si": 14, "O_O_bonds": 0}, "structure_from_the_learned_potentials": {"cell_angstrom": [10.5, 10.5, 28.0], "elements": "Si O O O O Si Si O O O Si O Si O O Si Si O Si Si O O O O O O O Si O O Si O O O O O O O Si O Si Si O O Si O Si O O O O Si O O O O Si O O O Si O O Si O O Si O O Si Si Si O Hf Hf O O O O O O O O Hf O Hf O O O O O Hf O Hf O Hf O O O O O Hf Hf O O Hf Hf O O O O O Hf Hf O O O O Hf Hf O O O O Hf Hf O O O O Hf Hf O O Hf Hf O Hf Hf O O O Hf O O Ga Ga Be O Ga O O O Ga O Ga O Be Ga O O O O", "tags": "0000010110110111001010101011001011000011011001010110110111100001101001002212221211111122212121211221211122121112221111221221121112222221122122111111111111111111111", "positions_angstrom": [[2.89, 8.423, 5.652], [7.888, 6.806, 6.0], [8.286, 2.009, 6.979], [9.665, 8.575, 5.504], [4.387, 8.602, 5.077], [8.971, 2.22, 12.068], [6.776, 9.222, 8.534], [4.118, 3.365, 9.699], [10.164, 3.53, 17.781], [8.072, 8.752, 7.67], [1.953, 9.276, 14.181], [9.57, 7.697, 9.848], [1.938, 3.24, 6.719], [7.289, 10.491, 9.389], [4.749, 2.42, 15.397], [9.183, 6.15, 9.743], [1.843, 8.073, 8.193], [3.144, 2.26, 6.24], [6.911, 5.918, 11.994], [1.388, 6.0, 6.194], [6.094, 1.995, 10.411], [4.971, 0.527, 5.487], [1.996, 8.785, 12.62], [1.742, 9.541, 5.295], [10.418, 5.261, 10.312], [8.966, 5.626, 8.189], [7.907, 5.862, 10.716], [8.984, 3.133, 16.687], [0.643, 9.047, 7.652], [0.4, 2.81, 6.415], [0.336, 1.188, 10.006], [2.182, 4.626, 5.956], [3.988, 8.092, 11.052], [9.897, 1.979, 13.368], [7.006, 9.18, 5.242], [5.868, 2.868, 5.931], [1.496, 6.551, 7.726], [10.315, 5.756, 5.897], [2.436, 7.909, 11.338], [6.152, 8.162, 9.576], [8.16, 8.385, 6.076], [6.789, 0.601, 10.815], [7.958, 0.949, 11.857], [10.125, 0.452, 6.024], [8.85, 5.644, 6.565], [1.927, 1.61, 10.046], [0.329, 9.528, 6.114], [1.755, 8.314, 9.821], [4.987, 1.571, 7.991], [9.969, 2.31, 10.799], [1.931, 6.433, 11.608], [9.874, 1.693, 6.996], [0.066, 10.22, 10.541], [5.809, 9.979, 11.475], [2.157, 7.042, 5.217], [6.291, 7.432, 12.084], [5.562, 8.42, 11.07], [2.041, 4.002, 11.067], [5.737, 4.844, 11.79], [5.635, 9.435, 7.407], [4.702, 1.822, 6.398], [6.578, 3.609, 8.293], [3.113, 8.473, 7.269], [0.944, 5.136, 11.546], [1.608, 8.097, 15.311], [1.97, 3.516, 8.304], [2.505, 3.109, 9.785], [10.328, 1.296, 8.481], [8.047, 4.34, 6.101], [5.47, 2.68, 9.101], [7.188, 3.207, 6.823], [5.518, 9.542, 5.794], [3.534, 2.051, 21.095], [0.034, 0.581, 22.488], [3.571, 4.129, 15.608], [7.03, 2.051, 21.1], [5.279, 4.538, 22.865], [5.285, 6.979, 22.916], [5.415, 8.657, 19.249], [5.286, 9.788, 22.862], [3.62, 9.054, 17.381], [7.532, 3.153, 17.51], [2.196, 4.37, 17.104], [3.357, 10.417, 18.786], [0.214, 4.977, 12.97], [0.368, 5.084, 18.876], [0.031, 4.579, 20.908], [0.028, 7.302, 21.103], [0.039, 9.83, 20.904], [8.77, 5.55, 18.939], [1.787, 9.785, 22.859], [5.325, 7.531, 17.554], [3.531, 4.579, 20.91], [3.572, 4.843, 18.723], [0.032, 2.053, 21.102], [6.792, 4.82, 18.696], [2.069, 6.194, 19.088], [3.532, 7.3, 21.106], [8.78, 4.538, 22.864], [4.95, 4.252, 17.108], [7.036, 7.298, 21.097], [1.978, 7.639, 17.454], [8.756, 7.233, 17.629], [5.314, 3.398, 19.282], [1.786, 1.727, 22.912], [3.535, 0.581, 22.487], [5.418, 2.169, 17.367], [8.778, 6.983, 22.923], [7.221, 8.735, 17.392], [1.359, 0.762, 18.469], [1.81, 3.487, 19.287], [3.538, 9.825, 20.905], [7.032, 5.832, 22.492], [8.78, 3.168, 21.39], [3.923, 2.248, 12.686], [10.259, 8.992, 17.131], [3.431, 1.722, 17.656], [9.829, 1.732, 16.302], [7.031, 0.583, 22.491], [8.782, 8.418, 21.388], [5.285, 0.754, 18.971], [1.78, 4.535, 22.864], [8.786, 9.791, 22.856], [5.208, 6.072, 19.069], [1.476, 2.429, 17.277], [1.782, 8.416, 21.388], [8.683, 0.667, 18.9], [1.732, 8.825, 19.174], [8.544, 9.934, 14.878], [5.28, 1.731, 22.918], [5.281, 3.17, 21.39], [5.285, 8.416, 21.389], [1.776, 6.977, 22.918], [7.033, 9.828, 20.907], [0.027, 5.831, 22.494], [6.956, 10.153, 18.815], [3.162, 10.268, 14.491], [1.783, 3.169, 21.388], [3.529, 5.83, 22.495], [8.858, 8.484, 19.304], [8.78, 1.731, 22.917], [7.033, 4.576, 20.909], [10.29, 10.044, 18.836], [0.187, 6.52, 17.446], [0.475, 10.015, 14.363], [3.475, 1.533, 14.283], [9.062, 4.58, 13.665], [10.456, 8.859, 9.985], [8.829, 7.289, 15.482], [10.034, 8.657, 15.312], [6.22, 7.971, 15.172], [6.965, 6.242, 17.262], [2.171, 2.524, 15.339], [6.939, 9.58, 15.678], [8.193, 3.582, 12.396], [4.411, 3.954, 12.563], [3.75, 4.978, 13.908], [7.44, 7.061, 14.693], [9.69, 0.854, 14.681], [7.683, 5.956, 13.504], [3.622, 6.498, 17.03], [8.902, 4.099, 15.426], [6.47, 0.544, 16.701]]}, "structure_after_r2SCAN": {"cell_angstrom": [10.5, 10.5, 28.0], "elements": "Si O O O O Si Si O O O Si O Si O O Si Si O Si Si O O O O O O O Si O O Si O O O O O O O Si O Si Si O O Si O Si O O O O Si O O O O Si O O O Si O O Si O O Si O O Si Si Si O Hf Hf O O O O O O O O Hf O Hf O O O O O Hf O Hf O Hf O O O O O Hf Hf O O Hf Hf O O O O O Hf Hf O O O O Hf Hf O O O O Hf Hf O O O O Hf Hf O O Hf Hf O Hf Hf O O O Hf O O Ga Ga Be O Ga O O O Ga O Ga O Be Ga O O O O", "tags": "0000010110110111001010101011001011000011011001010110110111100001101001002212221211111122212121211221211122121112221111221221121112222221122122111111111111111111111", "positions_angstrom": [[2.89, 8.423, 5.652], [7.888, 6.806, 6.0], [8.286, 2.009, 6.979], [9.665, 8.575, 5.504], [4.387, 8.602, 5.077], [9.008, 2.101, 12.034], [6.776, 9.222, 8.534], [4.149, 3.33, 9.725], [10.623, 3.256, 17.582], [8.072, 8.752, 7.67], [2.35, 9.171, 14.044], [9.668, 7.668, 9.843], [1.938, 3.24, 6.719], [7.28, 10.49, 9.378], [5.172, 2.227, 15.123], [9.293, 6.122, 9.712], [1.843, 8.073, 8.193], [3.144, 2.26, 6.24], [7.017, 5.849, 11.934], [1.388, 6.0, 6.194], [6.138, 1.974, 10.406], [4.971, 0.527, 5.487], [2.218, 8.793, 12.472], [1.742, 9.541, 5.295], [10.553, 5.225, 10.203], [8.966, 5.626, 8.189], [8.073, 5.798, 10.724], [9.409, 2.884, 16.522], [0.643, 9.047, 7.652], [0.4, 2.81, 6.415], [0.343, 1.175, 9.989], [2.182, 4.626, 5.956], [4.12, 7.878, 10.941], [10.073, 1.819, 13.209], [7.006, 9.18, 5.242], [5.868, 2.868, 5.931], [1.496, 6.551, 7.726], [10.315, 5.756, 5.897], [2.564, 7.834, 11.24], [6.26, 8.098, 9.555], [8.16, 8.385, 6.076], [6.786, 0.556, 10.815], [7.974, 0.842, 11.853], [10.125, 0.452, 6.024], [8.85, 5.644, 6.565], [1.938, 1.582, 10.022], [0.329, 9.528, 6.114], [1.83, 8.32, 9.803], [4.987, 1.571, 7.991], [9.936, 2.299, 10.728], [1.989, 6.405, 11.568], [9.874, 1.693, 6.996], [0.091, 10.218, 10.56], [5.804, 9.906, 11.437], [2.157, 7.042, 5.217], [6.436, 7.38, 12.065], [5.659, 8.326, 11.039], [2.126, 3.956, 11.058], [5.851, 4.812, 11.586], [5.635, 9.435, 7.407], [4.702, 1.822, 6.398], [6.578, 3.609, 8.293], [3.113, 8.473, 7.269], [1.028, 5.1, 11.476], [2.013, 7.909, 15.066], [1.97, 3.516, 8.304], [2.526, 3.069, 9.759], [10.328, 1.296, 8.481], [8.047, 4.34, 6.101], [5.504, 2.658, 9.099], [7.188, 3.207, 6.823], [5.518, 9.542, 5.794], [4.028, 1.77, 20.808], [0.528, 0.299, 22.201], [3.98, 3.953, 15.369], [7.524, 1.769, 20.812], [5.773, 4.257, 22.577], [5.779, 6.698, 22.628], [5.893, 8.426, 18.95], [5.78, 9.506, 22.574], [4.091, 8.803, 17.088], [7.973, 2.888, 17.351], [2.626, 4.136, 16.876], [3.839, 10.152, 18.507], [0.281, 4.931, 12.875], [0.857, 4.841, 18.59], [0.525, 4.297, 20.62], [0.522, 7.02, 20.815], [0.533, 9.548, 20.616], [9.252, 5.305, 18.657], [2.28, 9.503, 22.572], [5.784, 7.304, 17.223], [4.025, 4.298, 20.622], [4.059, 4.587, 18.464], [0.526, 1.772, 20.814], [7.257, 4.597, 18.424], [2.561, 5.952, 18.813], [4.026, 7.018, 20.818], [9.274, 4.257, 22.576], [5.409, 4.024, 16.842], [7.53, 7.016, 20.809], [2.454, 7.373, 17.175], [9.24, 6.984, 17.363], [5.77, 3.165, 19.007], [2.28, 1.445, 22.624], [4.029, 0.299, 22.199], [5.853, 1.947, 17.088], [9.272, 6.701, 22.635], [7.743, 8.529, 17.149], [1.835, 0.485, 18.194], [2.299, 3.217, 19.02], [4.032, 9.543, 20.617], [7.526, 5.55, 22.204], [9.274, 2.887, 21.103], [4.138, 2.086, 12.429], [10.668, 8.729, 16.871], [3.888, 1.469, 17.39], [10.194, 1.481, 16.108], [7.525, 0.301, 22.203], [9.276, 8.137, 21.1], [5.747, 0.525, 18.705], [2.274, 4.253, 22.576], [9.28, 9.51, 22.568], [5.667, 5.842, 18.774], [1.937, 2.17, 17.041], [2.275, 8.134, 21.1], [9.166, 0.411, 18.672], [2.217, 8.561, 18.886], [8.947, 9.666, 14.582], [5.774, 1.45, 22.63], [5.775, 2.889, 21.102], [5.779, 8.135, 21.101], [2.27, 6.695, 22.63], [7.527, 9.546, 20.619], [0.521, 5.549, 22.206], [7.419, 9.933, 18.559], [3.63, 10.078, 14.314], [2.277, 2.887, 21.1], [4.023, 5.548, 22.208], [9.37, 8.204, 19.043], [9.274, 1.45, 22.63], [7.527, 4.294, 20.621], [10.759, 9.784, 18.563], [0.67, 6.263, 17.151], [0.932, 9.953, 14.344], [3.879, 1.352, 14.048], [9.187, 4.462, 13.593], [10.496, 8.859, 10.012], [9.227, 7.069, 15.216], [10.437, 8.452, 15.053], [6.539, 7.771, 15.093], [7.439, 6.008, 16.977], [2.585, 2.305, 15.117], [7.381, 9.371, 15.464], [8.214, 3.416, 12.459], [4.538, 3.81, 12.243], [3.979, 4.795, 13.669], [7.75, 6.866, 14.598], [10.027, 0.649, 14.485], [7.788, 5.796, 13.436], [4.085, 6.243, 16.688], [9.274, 3.919, 15.327], [6.94, 0.344, 16.447]]}, "run_times": ["melt and quench of 2 cells with the learned potential PET-MAD, 64 runs (163 atoms): 2,956 to 6,486 s each on 4 vCPUs (AMD EPYC).", "r²SCAN relaxation, 128 runs (163 atoms): 114 to 1,093 s each on 16 vCPUs (AMD EPYC, Intel Xeon).", "HSE06 single point, 4 runs (163 atoms): 380 to 1,127 s each on 16 vCPUs (AMD EPYC, Intel Xeon)."]}